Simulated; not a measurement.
{"formula": "GaZr2Te4", "space_group": "P2/m", "property": "Bader charges", "method": {"name": "r²SCAN+rVV10, with Bader's analysis of the density", "program": "our DFT code", "known_error": "In our tests on over 100 crystals, our DFT code's and VASP's mean charges of an element differed by 0.01 e in the median, and by about 0.3 e at most, in perchlorates, where our DFT code's match a calculation with all the electrons."}, "notes": ["A Bader charge is not an oxidation state: in a salt it's usually smaller, and in an alloy it also counts how the atoms share the space.", "Our own script averages the atoms' charges, and gives any maximum of the density on a bond between two like atoms of a non-metal or metalloid to those atoms.", "Electrons between the atoms, as in an electride, count as an atom's unless the density has a maximum there.", "The values leave out spin–orbit coupling."], "structure": {"cell": {"a": 6.889, "b": 3.986, "c": 7.849, "beta": 90.59}, "sites": [["Ga", "1a", 0, 0, 0], ["Zr", "1c", 0, 0, 0.5], ["Zr", "1h", 0.5, 0.5, 0.5], ["Te", "2m", 0.3324, 0, 0.2718], ["Te", "2n", 0.1703, 0.5, 0.73]], "relaxed_in": "r²SCAN+rVV10", "starting_structure": "a calculated one from the Alexandria database"}, "values": {"mean_charges_e": {"Ga": 0.46, "Zr": 1.7, "Te": -0.96}, "mean_basin_volumes_Å3": {"Ga": 22.8, "Zr": 15.4, "Te": 40.2}}, "ground_state": {"method": "r²SCAN+rVV10", "program": "our DFT code", "energy_above_hull_meV_per_atom": 111, "magnetic_order": "none"}, "run_times": {"this_property": ["Our DFT code, r²SCAN+rVV10 single point with Bader charges (7 atoms, 420 k-points): 14 s on 16 vCPUs (AMD EPYC)."]}}